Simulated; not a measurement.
{"material": "amorphous Al₀.₉In₀.₁O₁.₂₉N₀.₁₄ on GaN", "family": "amorphous insulators on GaN and silicon carbide", "design": {"channel": "GaN", "host": "Al", "guest": "In", "share": 0.1, "nitrogen": 0.1}, "what": "one cell of amorphous Al₀.₉In₀.₁O₁.₂₉N₀.₁₄", "formula": "Al46In5N7O66", "method": "Quenched from the melt with the learned potential PET-MAD, which also gave the vibrations, and relaxed with its cell in r²SCAN (our DFT code). The gap with vibrations is from one snapshot, so its difference from the gap at rest is noisy. A gap is at Γ. It passes over one filled level for every 20 anions, and up to as many empty ones that are spread over fewer than ten atoms. The optical permittivity is from r²SCAN in VASP.", "check_against_measurements": {"summary": "Barriers for holes were compared with 18 photoemission values from three groups, mostly of simple oxides on GaN. A change of insulator within one group's values was 0.63 eV off, against 1.03 eV for predicting no change, but among the metal oxides alone it was hardly better than predicting no change. Barriers for electrons failed the same check (1.6 eV off, no better than no change), and oxynitrides, the interface's own dipole and the other properties are unchecked.", "properties": {"barrier for holes": {"bar": "missed, with an error in a change of 0.63 eV, where 0.5 was allowed and predicting no change gives 1.03", "least_change_taken_as_resolved": "0.65 eV"}}, "failed": {"barrier for electrons": "an error in a change of 1.63 eV, against a bar of 0.50 and 1.60 for predicting no change"}}, "known_limit": "Against 12 measured cases on GaN and SiC, ten of this method's conduction edges were within about 0.8 eV, as often high as low. MgO's was about 3 eV too low, and that of an oxide of Al and Ti 1.5 eV too high. So a change in the barrier for electrons between insulators was no better than predicting none.", "caveats": ["By our own rule, a cell is partly crystallised if its cations' strongest Bragg peak is over half a perfect crystal's. Glassy ones have 0.15 to 0.4 of it, and some lie between.", "The hybrid's gaps of these glasses can miss those of real films by about 2 eV either way. Silica's is 9.9 eV against a measured 8.9 (Afanas'ev and Stesmans, 2000), and MgO's barriers on GaN are 2.3 eV for holes and 0.1 for electrons, against a measured 1.2 and 2.8 (Supardan and colleagues, 2019)."], "quench_ps": 14.1, "partly_crystallised": false, "gap_ev": {"r2scan": 3.227, "hse06": 4.237, "dielectric_dependent_pbe0": 5.942, "dielectric_dependent_pbe0_with_vibrations": 5.887}, "cations": {"Al": {"anions_around": 4.196, "median_bond_angstrom": 1.798}, "In": {"anions_around": 4.8, "median_bond_angstrom": 2.166}}, "largest_force_left_ev_angstrom": 0.014, "structure_from_learned_potential": {"lattice_angstrom": [[11.559, 0.0, 0.0], [0.0, 11.559, 0.0], [0.0, 0.0, 11.559]], "sites_fractional": [["In", 0.1244, 0.4502, 0.0689], ["O", 0.2536, 0.0346, 0.8203], ["N", 0.7179, 0.1858, 0.6757], ["O", 0.1837, 0.5507, 0.812], ["O", 0.383, 0.7692, 0.235], ["O", 0.9066, 0.0076, 0.6312], ["O", 0.3145, 0.6607, 0.6563], ["Al", 0.1855, 0.151, 0.4563], ["O", 0.7534, 0.6059, 0.0081], ["In", 0.5728, 0.9495, 0.0968], ["O", 0.5146, 0.0289, 0.6169], ["N", 0.512, 0.5398, 0.1567], ["O", 0.8806, 0.5253, 0.6098], ["O", 0.6231, 0.7667, 0.1682], ["Al", 0.5096, 0.6817, 0.2285], ["O", 0.1156, 0.2327, 0.8546], ["Al", 0.577, 0.9419, 0.495], ["Al", 0.2198, 0.9085, 0.7543], ["In", 0.2534, 0.8711, 0.1489], ["Al", 0.156, 0.1345, 0.1967], ["O", 0.0884, 0.6254, 0.6107], ["Al", 0.291, 0.0503, 0.9637], ["Al", 0.5955, 0.1582, 0.5869], ["Al", 0.0248, 0.3369, 0.5526], ["Al", 0.0074, 0.4773, 0.3134], ["In", 0.8239, 0.6653, 0.7202], ["Al", 0.2396, 0.3662, 0.3138], ["O", 0.1748, 0.2642, 0.1033], ["O", 0.903, 0.3706, 0.2832], ["Al", 0.9849, 0.7385, 0.2416], ["Al", 0.9297, 0.5953, 0.0015], ["Al", 0.5238, 0.2172, 0.96], ["O", 0.6809, 0.4427, 0.7206], ["O", 0.8961, 0.8252, 0.7986], ["Al", 0.3786, 0.8083, 0.9262], ["Al", 0.9439, 0.0831, 0.5011], ["Al", 0.5113, 0.3805, 0.2071], ["O", 0.3547, 0.3426, 0.217], ["O", 0.5623, 0.8137, 0.5844], ["O", 0.3007, 0.4381, 0.0079], ["Al", 0.6178, 0.7191, 0.4786], ["O", 0.1336, 0.2253, 0.5826], ["Al", 0.738, 0.4741, 0.5755], ["N", 0.1114, 0.8282, 0.2344], ["Al", 0.8474, 0.3523, 0.1346], ["O", 0.9254, 0.2359, 0.4925], ["Al", 0.3755, 0.0045, 0.5611], ["N", 0.3845, 0.9273, 0.0321], ["O", 0.0297, 0.4534, 0.4614], ["O", 0.7557, 0.2075, 0.2855], ["Al", 0.3044, 0.5275, 0.7145], ["Al", 0.584, 0.5469, 0.7872], ["O", 0.0492, 0.3913, 0.693], ["Al", 0.158, 0.2863, 0.7273], ["Al", 0.7484, 0.7411, 0.0813], ["O", 0.653, 0.6819, 0.7673], ["O", 0.8535, 0.0432, 0.3901], ["O", 0.2891, 0.3637, 0.7118], ["O", 0.5041, 0.6846, 0.3854], ["Al", 0.6796, 0.2979, 0.7761], ["O", 0.3022, 0.8989, 0.6288], ["O", 0.1056, 0.8465, 0.6716], ["Al", 0.7924, 0.9054, 0.8726], ["Al", 0.0447, 0.9439, 0.3166], ["O", 0.8317, 0.0565, 0.8722], ["O", 0.9673, 0.6226, 0.3466], ["O", 0.3731, 0.1774, 0.9819], ["O", 0.2318, 0.8036, 0.8679], ["Al", 0.8219, 0.2988, 0.3912], ["Al", 0.4389, 0.3401, 0.7104], ["O", 0.0925, 0.6306, 0.0154], ["O", 0.0137, 0.0716, 0.231], ["O", 0.0822, 0.0309, 0.4495], ["O", 0.2627, 0.0342, 0.2519], ["O", 0.4982, 0.3231, 0.0644], ["Al", 0.6156, 0.1562, 0.312], ["O", 0.5312, 0.2849, 0.3345], ["O", 0.5498, 0.5184, 0.9329], ["Al", 0.0467, 0.5383, 0.7353], ["O", 0.3482, 0.6615, 0.9757], ["Al", 0.5887, 0.822, 0.7325], ["O", 0.7001, 0.3977, 0.1444], ["O", 0.1452, 0.468, 0.2519], ["Al", 0.7864, 0.9184, 0.3352], ["O", 0.4828, 0.8291, 0.8296], ["O", 0.6217, 0.0884, 0.449], ["O", 0.7016, 0.928, 0.7477], ["Al", 0.3304, 0.2988, 0.0699], ["O", 0.4555, 0.4927, 0.7266], ["Al", 0.8585, 0.1024, 0.2213], ["O", 0.8969, 0.716, 0.1166], ["O", 0.6766, 0.8527, 0.4134], ["Al", 0.9579, 0.8604, 0.6609], ["N", 0.8743, 0.1924, 0.0841], ["O", 0.3141, 0.3813, 0.4426], ["Al", 0.3895, 0.0432, 0.3288], ["O", 0.5246, 0.2715, 0.8141], ["O", 0.1615, 0.2311, 0.3284], ["N", 0.9465, 0.4516, 0.0642], ["O", 0.6848, 0.6064, 0.5382], ["O", 0.749, 0.9885, 0.2039], ["O", 0.1621, 0.055, 0.0512], ["O", 0.7255, 0.2879, 0.9157], ["O", 0.9172, 0.8476, 0.3274], ["Al", 0.4203, 0.5337, 0.0211], ["Al", 0.9718, 0.6112, 0.5093], ["O", 0.4961, 0.2776, 0.5827], ["Al", 0.7649, 0.1563, 0.9743], ["Al", 0.6464, 0.5071, 0.0563], ["O", 0.5144, 0.0634, 0.242], ["Al", 0.3713, 0.7714, 0.3881], ["O", 0.7259, 0.3663, 0.4778], ["N", 0.3446, 0.1281, 0.4606], ["Al", 0.2056, 0.7402, 0.5915], ["O", 0.4309, 0.9208, 0.4243], ["O", 0.9022, 0.7497, 0.5719], ["In", 0.0335, 0.1784, 0.9918], ["Al", 0.2001, 0.6616, 0.9167], ["Al", 0.419, 0.2776, 0.4489], ["O", 0.9414, 0.5892, 0.8376], ["O", 0.6205, 0.1036, 0.0013], ["Al", 0.7868, 0.0582, 0.7201], ["O", 0.7213, 0.8609, 0.9929], ["O", 0.2392, 0.7545, 0.4471]]}, "structure_after_r2scan": {"lattice_angstrom": [[11.479, -0.169, 0.297], [-0.169, 11.478, -0.063], [0.297, -0.063, 11.78]], "sites_fractional": [["In", 0.124, 0.4493, 0.0754], ["O", 0.2717, 0.0307, 0.826], ["N", 0.7157, 0.1845, 0.6723], ["O", 0.1908, 0.5507, 0.8131], ["O", 0.381, 0.7706, 0.2381], ["O", 0.9072, 0.0116, 0.6305], ["O", 0.3164, 0.6535, 0.6395], ["Al", 0.1819, 0.1526, 0.4523], ["O", 0.7577, 0.6043, 0.0085], ["In", 0.574, 0.9481, 0.1012], ["O", 0.5088, 0.0319, 0.6126], ["N", 0.5114, 0.5412, 0.1556], ["O", 0.8708, 0.5299, 0.6028], ["O", 0.6234, 0.7691, 0.1702], ["Al", 0.5068, 0.682, 0.2307], ["O", 0.1004, 0.2141, 0.8384], ["Al", 0.5718, 0.9417, 0.4934], ["Al", 0.2257, 0.9061, 0.7619], ["In", 0.2564, 0.8689, 0.1512], ["Al", 0.1595, 0.1346, 0.1953], ["O", 0.0855, 0.6282, 0.6205], ["Al", 0.3024, 0.0477, 0.9668], ["Al", 0.5963, 0.162, 0.5823], ["Al", 0.024, 0.341, 0.5538], ["Al", 0.014, 0.4808, 0.3228], ["In", 0.8366, 0.6631, 0.7275], ["Al", 0.244, 0.3679, 0.3137], ["O", 0.1754, 0.2638, 0.1012], ["O", 0.9051, 0.3773, 0.2868], ["Al", 0.9801, 0.7371, 0.2449], ["Al", 0.9304, 0.5913, 0.0056], ["Al", 0.537, 0.2221, 0.958], ["O", 0.6788, 0.4418, 0.7183], ["O", 0.8946, 0.8291, 0.7975], ["Al", 0.3825, 0.8079, 0.9282], ["Al", 0.9378, 0.0847, 0.4988], ["Al", 0.5162, 0.38, 0.2045], ["O", 0.358, 0.3382, 0.214], ["O", 0.5619, 0.8137, 0.5839], ["O", 0.3031, 0.4385, 0.0108], ["Al", 0.607, 0.715, 0.4753], ["O", 0.1285, 0.2275, 0.5783], ["Al", 0.7301, 0.4755, 0.5698], ["N", 0.1077, 0.83, 0.2336], ["Al", 0.846, 0.3522, 0.1433], ["O", 0.9269, 0.2393, 0.4894], ["Al", 0.3701, 0.0051, 0.5605], ["N", 0.3903, 0.926, 0.033], ["O", 0.0367, 0.4587, 0.4656], ["O", 0.7605, 0.2108, 0.2827], ["Al", 0.3087, 0.5269, 0.7093], ["Al", 0.5849, 0.5469, 0.7879], ["O", 0.0469, 0.3938, 0.6934], ["Al", 0.1507, 0.2844, 0.7214], ["Al", 0.751, 0.7415, 0.0825], ["O", 0.6598, 0.6795, 0.7567], ["O", 0.8472, 0.0449, 0.3932], ["O", 0.2866, 0.3617, 0.7081], ["O", 0.4926, 0.6838, 0.3852], ["Al", 0.6756, 0.2969, 0.7718], ["O", 0.3055, 0.8915, 0.6319], ["O", 0.1074, 0.8508, 0.684], ["Al", 0.788, 0.9082, 0.8701], ["Al", 0.0383, 0.9459, 0.314], ["O", 0.8285, 0.0612, 0.8667], ["O", 0.9706, 0.6248, 0.3532], ["O", 0.3821, 0.1778, 0.9866], ["O", 0.2376, 0.7997, 0.87], ["Al", 0.8244, 0.2965, 0.3934], ["Al", 0.437, 0.3383, 0.7125], ["O", 0.0927, 0.6286, 0.0186], ["O", 0.0119, 0.0737, 0.2285], ["O", 0.0759, 0.0318, 0.4438], ["O", 0.2638, 0.0369, 0.2517], ["O", 0.5056, 0.3314, 0.0593], ["Al", 0.6163, 0.1581, 0.3117], ["O", 0.531, 0.2863, 0.3318], ["O", 0.5536, 0.5236, 0.933], ["Al", 0.0555, 0.5399, 0.7425], ["O", 0.3486, 0.663, 0.9819], ["Al", 0.593, 0.8164, 0.7264], ["O", 0.6971, 0.3986, 0.1479], ["O", 0.1511, 0.4682, 0.2534], ["Al", 0.7809, 0.9207, 0.3337], ["O", 0.4867, 0.8143, 0.827], ["O", 0.6194, 0.091, 0.4453], ["O", 0.7, 0.9281, 0.7496], ["Al", 0.3366, 0.3009, 0.0691], ["O", 0.4553, 0.4931, 0.7317], ["Al", 0.859, 0.1039, 0.214], ["O", 0.8949, 0.7116, 0.1234], ["O", 0.667, 0.8507, 0.4075], ["Al", 0.962, 0.8679, 0.6619], ["N", 0.8746, 0.193, 0.0797], ["O", 0.316, 0.3827, 0.4385], ["Al", 0.3865, 0.0418, 0.3307], ["O", 0.5192, 0.271, 0.8116], ["O", 0.1628, 0.2315, 0.3269], ["N", 0.9465, 0.4456, 0.0612], ["O", 0.6685, 0.5956, 0.5195], ["O", 0.7501, 0.9889, 0.2052], ["O", 0.168, 0.0534, 0.0521], ["O", 0.7071, 0.2815, 0.9131], ["O", 0.9092, 0.8477, 0.326], ["Al", 0.4225, 0.5379, 0.0243], ["Al", 0.9761, 0.6167, 0.5144], ["O", 0.4932, 0.2785, 0.5817], ["Al", 0.7658, 0.1583, 0.9734], ["Al", 0.6456, 0.5029, 0.0536], ["O", 0.516, 0.062, 0.245], ["Al", 0.3631, 0.771, 0.3886], ["O", 0.7228, 0.3568, 0.4822], ["N", 0.3398, 0.1277, 0.4621], ["Al", 0.2082, 0.7437, 0.596], ["O", 0.426, 0.921, 0.4257], ["O", 0.9102, 0.7549, 0.5745], ["In", 0.0423, 0.1744, 0.9929], ["Al", 0.205, 0.6581, 0.9213], ["Al", 0.4188, 0.2798, 0.451], ["O", 0.9462, 0.5883, 0.8425], ["O", 0.6209, 0.1022, 0.0077], ["Al", 0.7842, 0.0609, 0.7194], ["O", 0.7261, 0.8605, 0.9952], ["O", 0.2278, 0.758, 0.4507]]}, "run_times": ["r²SCAN and HSE06 on the channel's crystal in our DFT code (4 atoms): 11 s on 16 vCPUs (Intel Xeon).", "melt, quench and vibrations of the glass with PET-MAD, 6 runs (124 atoms): 2,678 to 4,357 s each on 4 vCPUs (AMD EPYC).", "r²SCAN relaxation of the glass in our DFT code, 6 runs (124 atoms): 111 to 224 s each on 16 vCPUs (AMD EPYC, Intel Xeon).", "levels of the glass in our DFT code, once with HSE06 and twice with dielectric-dependent PBE0, 6 runs (124 atoms): 157 to 560 s each on 16 vCPUs (AMD EPYC, Intel Xeon).", "melt and quench of the insulator on the channel with PET-MAD, 10 runs (308 atoms): 1,032 to 2,370 s each on 16 vCPUs (AMD EPYC, Intel Xeon).", "r²SCAN relaxation of the stack in our DFT code, 10 runs (398 atoms): 231 to 780 s each on 16 vCPUs (AMD EPYC, Intel Xeon)."]}